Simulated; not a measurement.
{"formula": "SbTe", "space_group": "P-3m1", "property": "Seebeck coefficient against doping and temperature", "of": {"carriers": "electrons"}, "method": {"name": "Boltzmann equation at a constant relaxation time, on r²SCAN's bands with spin–orbit coupling and without rVV10", "program": "The DFT code and BoltzTraP2 26.3.1", "known_error": "In our tests on six undoped semimetals at 300 K, it had the wrong sign in four, and missed the measured coefficients by 9 to 177 μV/K. In later tests with the DFT code on ScAs and WSi₂, whose bands overlap by over 1 eV, it had the right signs, and missed their small coefficients by up to 7 μV/K. Our only test on a doped crystal whose bands overlap by over 0.1 eV in r²SCAN was Cu₃SbSe₄, which is really a semiconductor, and there it missed measured coefficients by up to 340 μV/K. Our checks add no k-points between the lines that a note describes, so a value can occasionally be off by several times what they show, above all where many bands cross near an edge, as in a supercell."}, "notes": ["Each mass is that of one parabolic band with as many electrons and the same conductivity or Seebeck coefficient. Those are of the electrons alone, and count the undoped crystal's own among them.", "The values without an axis are for grains of all orientations side by side.", "While one sign of carrier conducts, the coefficient depends on how the relaxation time changes with energy, and not on its length. The second set of values has scattering in proportion to the density of states, which in doped crystals missed measurements by more, nearly always falling short, and sometimes had the wrong sign. Among undoped semimetals it had the measured sign in CoSi, NbP, NbAs, TaAs and ScAs, but on r²SCAN's bands not in Fe₂VAl.", "The highest power factor is sought among the dopings of 10¹⁷ to 10²¹ per cm³ that give the coefficient the carriers' own sign, and leave the Fermi level within 0.5 eV of the overlap.", "Doping only moves the Fermi level in the static crystal's bands, which is crude at 10²¹ per cm³. Phonon drag and polarons are left out, and whether the crystal can be so doped or so heated isn't calculated."], "caution": "Some of these results are doubtful; see the notes after them.", "values": {"net_doping_per_cm3": [1e+18, 1e+19, 1e+20, 1e+21], "seebeck_coefficient_microvolt_per_K": {"300 K": [71, 62, -48, -40], "600 K": [58, 47, null, -74], "900 K": [null, null, null, -102]}, "seebeck_coefficient_with_scattering_by_density_of_states_microvolt_per_K": {"300 K": [-1, -9, 30, -11], "600 K": [-8, -8, 11, -9], "900 K": [0, 0, 5, null]}, "seebeck_coefficient_by_axis_microvolt_per_K": {"a": {"300 K": [60, 50, -44, -37], "600 K": [49, 39, -83, -70], "900 K": [7, -1, -78, -96]}, "c": {"300 K": [137, 148, null, null], "600 K": [117, null, null, null], "900 K": [null, null, null, null]}}, "conductivity_over_relaxation_time_1e18_per_ohm_m_s": {"300 K": [6.1, 5.5, 6.5, null], "600 K": [7.6, 7.3, 8.1, null], "900 K": [11, 11, 11, null]}, "conductivity_over_relaxation_time_by_axis_1e18_per_ohm_m_s": {"a": {"300 K": [7.8, 7.2, 9.2, 79], "600 K": [9.9, 9.6, 11, 70], "900 K": [14, 14, 15, 62]}, "c": {"300 K": [2.5, 2.0, 1.3, null], "600 K": [3.0, 2.8, null, null], "900 K": [4.8, 4.8, null, null]}}, "undoped_seebeck_coefficient_microvolt_per_K": {"300 K": 71, "600 K": 59, "900 K": null}, "undoped_seebeck_coefficient_with_scattering_by_density_of_states_microvolt_per_K": {"300 K": 0, "600 K": -8, "900 K": 0}, "undoped_seebeck_coefficient_by_axis_microvolt_per_K": {"a": {"300 K": 61, "600 K": 50, "900 K": 7}, "c": {"300 K": 135, "600 K": 117, "900 K": null}}, "undoped_conductivity_over_relaxation_time_1e18_per_ohm_m_s": {"300 K": 6.1, "600 K": 7.6, "900 K": 11}, "undoped_conductivity_over_relaxation_time_by_axis_1e18_per_ohm_m_s": {"a": {"300 K": 7.9, "600 K": 9.9, "900 K": 14}, "c": {"300 K": 2.6, "600 K": 3.1, "900 K": 4.8}}, "undoped_carriers_of_each_sign_per_cm3": {"300 K": 1.8e+19, "600 K": 3.6e+19, "900 K": 6.9e+19}, "fermi_level_above_the_conduction_band_bottom_eV": {"300 K": [0.07, 0.08, 0.23, 0.47], "600 K": [0.09, 0.1, 0.2, 0.45], "900 K": [0.1, 0.1, 0.17, 0.43]}, "conductivity_mass_in_electron_masses": {"300 K": [0.32, 0.32, 0.43, null], "600 K": [0.36, 0.36, 0.41, null], "900 K": [0.41, 0.41, 0.43, null]}, "seebeck_mass_in_electron_masses": {"300 K": [0.34, 0.33, 0.37, 1.4], "600 K": [0.38, 0.38, null, 1.3], "900 K": [null, null, null, 1.3]}, "highest_power_factor_over_relaxation_time_1e10_W_per_m_K2_s": {"300 K": null, "600 K": null, "900 K": null}, "doping_at_that_power_factor_per_cm3": {"300 K": null, "600 K": null, "900 K": null}, "seebeck_coefficient_at_that_power_factor_microvolt_per_K": {"300 K": null, "600 K": null, "900 K": null}, "overlap_of_these_bands_eV": 0.11}, "structure": {"cell": {"a": 4.296, "c": 24.32}, "sites": [["Sb", "2c", 0, 0, 0.1301], ["Sb", "2d", "1/3", "2/3", 0.2919], ["Sb", "2d", "1/3", "2/3", 0.5315], ["Te", "2c", 0, 0, 0.3619], ["Te", "2d", "1/3", "2/3", 0.0607], ["Te", "2d", "1/3", "2/3", 0.7888]], "relaxed_in": "r²SCAN+rVV10", "starting_structure": "a calculated one from the Materials Project"}, "ground_state": {"method": "r²SCAN+rVV10", "program": "dft", "energy_above_hull_meV_per_atom": 2, "magnetic_order": "none"}, "notes_on_the_results": {"notes": ["The undoped crystal's own electrons and holes change the coefficient by 10 μV/K or more up to 10¹⁹ per cm³ at 300 K, up to 10²⁰ at 600 K and up to 10²⁰ at 900 K, and the second set's often at heavier doping and lower temperature too. Those values, of which some even have their sign reversed, hang on the overlap, and on giving electrons and holes the same relaxation time. r²SCAN can close a real gap. HSE06 gives these bands no gap.", "The bands have an overlap of 0.11 eV, against a gap or overlap of under 0.05 eV without spin–orbit coupling. A narrow gap or an overlap can change much with the method, and these results with it.", "The sums count the calculated bands' states within 1.2 eV of the band edges, with BoltzTraP2's limit on the Fermi function's argument (fd._FD_XMAX) set to 60. For the second set, our script finds the mean squared velocity at each energy in bins of 0.005 meV, on up to eight randomly shifted k-meshes.", "BoltzTraP2 interpolated the bands from 1,531 k-points that symmetry leaves distinct, and misses further points near the edges by about 1 meV. The crystal's lattice planes lie up to 24.3 Å apart, so each k-point near a band edge was put on a line of 16 across the zone, at right angles to those planes. As a check, the sums were repeated with lines of half as many, and with a Fourier series that is smoother from one line to the next, and on a coarser mesh of the interpolated bands, each time with other random shifts. That changes the given tables of Seebeck coefficients and conductivities by 5% or less, with a coefficient's size taken as at least 86 μV/K and at most 500. Any that it changes by over 5%, or doesn't give, is null, as is an axis's coefficient wherever its conductivity is. So is any mass or power factor that rests on one, or itself changes by over 10%, or whose best doping isn't settled.", "If the real crystal has a gap, even HSE06 may leave it too narrow or closed, since the structure was relaxed without one, which can move the bonds that set it.", "The undoped values hang on the overlap, and the coefficient above all on the assumption that electrons and holes have the same relaxation time. At 600 K the two sets disagree even in its sign, so the bands alone don't settle it.", "The remaining notes are on the crystal's structure and ground state.", "Learned potentials relaxed some other structures of this formula and put them higher, and DFT didn't calculate them, so one may still be lower.", "The ground state's bands, in r²SCAN+rVV10, touch or overlap only slightly, and that functional can close a real gap."]}, "run_times": {"this_property": ["r²SCAN single point, 2 runs (12 atoms): 6 s (27 k-points) and 11 s (144 k-points) on 4 vCPUs (AMD EPYC).", "r²SCAN single point with band energies, 4 runs (12 atoms, 98 k-points): from 8 s (bands at 40 k-points) to 17 s (bands at 234 k-points) on 16 vCPUs (AMD EPYC), summing to 44 s.", "r²SCAN single point with band energies (12 atoms, 98 k-points, bands at 11 k-points): 14 s on 4 vCPUs (AMD EPYC).", "r²SCAN+SOC single point with band energies, 10 runs (12 atoms, 98 k-points): from 23 s (bands at 19 k-points) to 4.7 min (bands at 204 k-points) on 16 vCPUs, summing to 28 min.", "BoltzTraP2, band interpolation and Boltzmann transport, 4 runs (12 atoms, 14 bands): from 31 s (771 irreducible k-points) to 95 s (1,531 irreducible k-points) on 4 vCPUs (AMD EPYC), summing to 4.7 min.", "Together these used 7.9 vCPU-hours."]}}